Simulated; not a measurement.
{"formula": "RbK2CrF8", "space_group": "P2/m", "property": "relaxed structure and formation energy", "method": {"name": "r²SCAN+U (U = 1 eV on Cr)", "program": "dft", "known_error": "On oxides and halides with a U in our tests, it missed measured formation enthalpies by 0.03 eV per atom and volumes by 1% on average. Its competing phases and elements may have used any of our builds. Put on one zero, their energies agreed within 0.13 meV per atom in nine of ten, but about one magnetic run in fifty ended in another state."}, "notes": ["The hull is built from a list of measured and predicted phases of these elements, in the same method. Most of those were relaxed by a learned potential and then loosely by DFT, which in a few left the potential's cell as it was.", "The energies of the metals with a U, and of O₂, F₂ and Cl₂, each have a shift that is fitted to measured formation enthalpies.", "In our tests on fluorides of Cr and Co, the method favoured the metal's higher valence by about 0.2 eV per metal atom, which bears on the energy above the hull.", "A label such as F1 counts that element's sites, in the structure's order.", "The formation energy is relative to bcc Rb, bcc K, Cr's fitted energy and F₂'s fitted energy.", "Our list of phases has no other structure of this formula, so none was compared.", "In our tests on five chlorides and bromides, the gap in r²SCAN with a U was up to 1.5 eV too narrow. We have tested no fluoride, whose gap may be several eV too narrow.", "r²SCAN+U can choose the wrong magnetic order, or give one to a crystal that really has none."], "caution": "Some of these results are doubtful; see the notes after them.", "values": {"formation_energy_eV_per_atom": -2.727, "energy_above_hull_meV_per_atom": 24, "band_gap_eV": 1.2, "gap_is_direct": true, "least_direct_gap_eV": 1.2, "density_g_per_cm3": 3.12, "volume_Å3_per_atom": 16.31, "magnetic_order": "ferrimagnetic", "kind_of_order_is_decided_in_this_method": false, "net_moment_μB_per_formula_unit": 2.0, "dimensions_of_bonding": 3, "is_polar": false, "nearest_neighbours_Å": {"Cr–F": 1.81, "F–F": 2.0, "K–F": 2.56, "Rb–F": 3.04}, "neighbours": {"Rb": "12 F at 3.04 to 3.54 Å", "K": "10 F at 2.56 to 2.93 Å", "Cr": "6 F (4 at 1.81 and 2 at 1.87 Å) [CrF₆ octahedron]", "F1": "1 Cr at 1.87 Å, 2 K at 2.75 Å and 2 Rb at 3.05 and 3.54 Å", "F2": "1 F at 2.00 Å, 2 K at 2.56 Å and 2 Rb at 3.04 Å", "F3": "1 Cr at 1.81 Å, 3 K (1 at 2.71, 1 at 2.74 and 1 at 2.93 Å) and 1 Rb at 3.29 Å"}, "shortest_distances_of_other_pairs_Å": {"K–K": 3.41, "K–Cr": 3.42, "Rb–Cr": 3.93}, "lowest_mixture_of_other_formulas": [{"formula": "K2CrF6", "space_group": "P-3m1", "share_of_atoms": 0.375, "formation_energy_eV_per_atom": -2.98, "structure_is_from": "OQMD"}, {"formula": "Rb2CrF6", "space_group": "P-3m1", "share_of_atoms": 0.375, "formation_energy_eV_per_atom": -2.983, "structure_is_from": "OQMD"}, {"formula": "KF2", "space_group": "I4/mmm", "share_of_atoms": 0.25, "formation_energy_eV_per_atom": -2.062, "structure_is_from": "our own calculations"}], "energy_above_that_mixture_meV_per_atom": 24}, "structure": {"cell": {"a": 4.716, "b": 5.438, "c": 7.862, "beta": 103.82}, "sites": [["Rb", "1a", 0, 0, 0], ["K", "2n", 0.3892, 0.5, 0.6914], ["Cr", "1c", 0, 0, 0.5], ["F", "2m", 0.3076, 0, 0.7006], ["F", "2n", 0.2873, 0.5, 0.9974], ["F", "4o", 0.17, 0.2373, 0.3964]], "relaxed_in": "r²SCAN+U (U = 1 eV on Cr)", "before_relaxation": {"source": "a calculated one from the Alexandria database", "space_group": "P-1", "cell": {"a": 5.034, "b": 5.467, "c": 8.021, "alpha": 90.96, "beta": 100.55, "gamma": 90.4}, "sites": [["Rb", "1a", 0, 0, 0], ["K", "2i", 0.3923, 0.4954, 0.693], ["Cr", "1b", 0, 0, 0.5], ["F", "2i", 0.1578, 0.7389, 0.4051], ["F", "2i", 0.2033, 0.2161, 0.3998], ["F", "2i", 0.2669, 0.9941, 0.6999], ["F", "2i", 0.3005, 0.5043, 0.0051]]}}, "notes_on_the_results": {"notes": ["A learned potential took the first steps in at least one of the crystal's relaxations, and DFT finished the one that gave this structure. No distortion of lower symmetry was looked for, except any that an order of spins or orbitals brings, so the crystal may be unstable against one.", "The crystal's relaxation began in space group P-1 with 12 atoms in the primitive cell, and ended within 0.03 Å of the higher symmetry of space group P2/m.", "The magnetic order is undecided, since the orders that were compared may have ended in different structures or states.", "Occupations of the d shells' natural orbitals, out of 1 for each spin, with U = 1 eV on Cr: Cr, majority 0.97, 0.96, 0.36, 0.31, 0.27 and minority 0.29, 0.28, 0.19, 0.15 × 2.", "The electrons with a U may settle in several states, and this is the lowest that a search found in this cell.", "Both edges of the gap belong to the majority spin. Its gap is called direct or indirect in the zone of the magnetic cell, which is twice as large as the crystal's primitive cell and folds its bands."]}, "run_times": {"relaxation_and_ground_state": ["The learned potential PET-OMat, first guess at the structure, which DFT may not use (12 atoms): 10 s on 4 vCPUs (AMD EPYC).", "r²SCAN+U single point, 5 runs (12 atoms): from 26 s (90 k-points, light settings) to 39 s (48 k-points, spin-polarised) on 4 vCPUs (Intel Xeon), summing to 2.8 min.", "r²SCAN+U single point, 22 runs (spin-polarised): from 6 s (24 atoms, 18 k-points, light settings) to 62 s (12 atoms, 240 k-points) on 16 vCPUs, summing to 8.7 min.", "r²SCAN+U search for the lowest filling of the orbitals, 3 runs (spin-polarised, light settings): from 48 s (24 atoms, 8 k-points) to 87 s (12 atoms, 12 k-points) on 4 vCPUs (Intel Xeon), summing to 3.4 min.", "r²SCAN+U search for the lowest filling of the orbitals, 2 runs (spin-polarised, light settings): 11 s (12 atoms, 12 k-points) and 17 s (24 atoms, 8 k-points) on 16 vCPUs (Intel Xeon).", "r²SCAN+U relaxation, 8 runs (spin-polarised): from 11 s (12 atoms, 48 k-points, 2 steps) to 61 s (12 atoms, 192 k-points, 2 steps) on 16 vCPUs (Intel Xeon), summing to 5.4 min.", "r²SCAN+U single point, 36 runs (spin-polarised): from 5 s (24 atoms, 15 k-points, light settings) to 96 s (24 atoms, 72 k-points, light settings) on 16 vCPUs (Intel Xeon), summing to 17 min.", "r²SCAN+U single point, 9 runs (24 atoms, 16 k-points, spin-polarised, light settings): 24 to 51 s each on 4 vCPUs (Intel Xeon), summing to 5.4 min.", "r²SCAN+U relaxation, 11 runs (spin-polarised): from 25 s (12 atoms, 224 k-points, 2 steps) to 3.0 min (24 atoms, 54 k-points, 7 steps) on 16 vCPUs (Intel Xeon), summing to 18 min.", "r²SCAN+U single point with band energies, 2 runs (24 atoms, 100 k-points, spin-polarised): 40 s (bands at 14 k-points) and 7.0 min (bands at 106 k-points) on 16 vCPUs (Intel Xeon).", "Together these used 16 vCPU-hours."]}}